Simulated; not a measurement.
{"formula": "VCr3", "space_group": "Cmcm", "property": "orbital make-up of the electronic states", "method": {"name": "r²SCAN, with Löwdin's projections of the states", "program": "our DFT code", "known_error": "In our tests on 61 crystals, our DFT code and VASP agreed within 0.05 eV on a centre and 1 point on a share nine times in ten, but another choice of orbitals often changes a share by 10 to 60% of itself, and typically moves a centre by 0.1 eV, or by 0.3 for an early metal's d and 0.7 for a metal's p."}, "notes": ["Our DFT code projects the states on free atoms' orbitals, made orthogonal by Löwdin's method, and our own script averages over energy, so counts and shares are approximate.", "A shell's centre is the mean energy of the middle 80% of its filled states, over all its element's atoms, and its marks are the means around their 10% and 90% points. Its count includes its share of the bonds, so a formally empty shell has one too.", "Energies are from the Fermi level, and states are counted down to −17 eV. A shell may have gaps between its marks, so its centre is a mean and needn't be a level. Weight in a distant band can pull a mark far out, and the centre too.", "Densities of states are of both spins, and are converged to about 5%, except beside narrow peaks and in dips. Those at the Fermi level are averaged over about 0.1 eV, so beside a steep edge they take in its tail.", "The rest of the states lies in shells that aren't named, such as most elements' outer s, or in no orbital, as between the atoms. Most metals' empty p shells aren't projected on, so their neighbours' counts and shares take in part of that weight.", "The remaining notes are on the crystal's structure and ground state.", "r²SCAN puts the magnetic metals Cr, Fe and Co too low in energy beside many of their compounds, so one that has been made can seem unstable, most of all where that element is among its competing phases.", "r²SCAN can give a metal moments that are too large, or that the real one lacks, and can choose the wrong order."], "structure": {"cell": {"a": 5.925, "b": 8.338, "c": 4.168}, "sites": [["V", "4c", 0, 0.1224, 0.25], ["Cr", "4c", 0, 0.6251, 0.25], ["Cr", "8g", 0.2491, 0.375, 0.25]], "relaxed_in": "r²SCAN", "starting_structure": "a calculated one from the Open Quantum Materials Database"}, "values": {"filled_shells": {"V 3d": {"electrons_per_atom": 3.9, "centre_eV": -1.45, "lower_mark_eV": -3.2, "upper_mark_eV": -0.3}, "Cr 3d": {"electrons_per_atom": 5.1, "centre_eV": -1.83, "lower_mark_eV": -3.3, "upper_mark_eV": -0.6}}, "states_at_the_fermi_level_per_eV_per_atom": 0.57, "mean_states_per_eV_per_atom_in_ranges_from_the_fermi_level": {"−1.5 to 0 eV": 1.55, "−0.3 to 0 eV": 0.92, "0 to 0.3 eV": 0.47, "0 to 1.5 eV": 0.31}, "shares_at_the_fermi_level_percent": {"Cr 3d": 40, "V 3d": 38, "the rest": 21}, "states_at_the_fermi_level_per_eV_per_atom_of_its_element": {"V 3d": 0.87, "Cr 3d": 0.3}}, "ground_state": {"method": "r²SCAN", "program": "our DFT code", "energy_above_hull_meV_per_atom": 27, "magnetic_order": "ferrimagnetic"}, "notes_on_the_results": {"notes": ["Within 1.5 eV of the Fermi level the density of states, per eV and atom and averaged over about 0.1 eV, is highest (2.17) at −1.10 eV. It stays above half of that from −2.43 to −0.23 eV, which reaches beyond those 1.5 eV. Within 1.5 eV of the Fermi level it is lowest (0.14) at +0.80 eV."]}, "run_times": {"this_property": ["Our DFT code, r²SCAN single point with density of states (8 atoms, 576 k-points, 3,136-point k-mesh for the density of states, spin-polarised): 61 s on 16 vCPUs (AMD EPYC)."]}}